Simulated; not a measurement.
{"formula": "C16H16N2O3S", "space_group": "P-1", "property": "refractive index and optical absorption", "method": {"name": "r²SCAN+rVV10 by independent particles, moved to HSE06's gap, without excitons, local fields, phonons or spin–orbit coupling", "program": "dft", "known_error": "In our tests on three crystals of molecules or rare-gas atoms the refractive index was 6 to 9% too high, partly because their relaxed cells are denser than the measured ones."}, "notes": ["Local fields, which are strong in a molecule or a molecular ion, would lower the index most along its bonds, and can halve the birefringence, though they hardly changed a carbonate's.", "The onsets rest on HSE06's gap, which is too narrow in such crystals, and leave out excitons, which lower a real edge and so take back much of that error, or reverse it. In our two tests, that gap lay 0.3 and 0.4 eV above the measured edge of absorption.", "Coordinates of k are in the reciprocal axes of the conventional cell.", "The remaining notes are on the crystal's structure and ground state.", "In a crystal of molecules, the gap in r²SCAN+rVV10 was typically 35 to 45% narrower than by G₀W₀ in our tests."], "structure": {"cell": {"a": 7.393, "b": 8.996, "c": 12.022, "alpha": 92.1, "beta": 104.4, "gamma": 111.02}, "sites": [["C", "2i", 0.0187, 0.193, 0.4482], ["C", "2i", 0.0139, 0.7451, 0.3532], ["C", "2i", 0.0646, 0.3018, 0.5471], ["C", "2i", 0.1047, 0.2417, 0.3596], ["C", "2i", 0.1621, 0.6065, 0.9223], ["C", "2i", 0.197, 0.4607, 0.5539], ["C", "2i", 0.2336, 0.4017, 0.3663], ["C", "2i", 0.224, 0.8732, -0.0024], ["C", "2i", 0.2326, 0.9792, 0.0893], ["C", "2i", 0.2747, 0.1403, 0.0785], ["C", "2i", 0.2611, 0.9312, 0.8966], ["C", "2i", 0.2789, 0.5123, 0.4638], ["C", "2i", 0.2889, 0.9577, 0.298], ["C", "2i", 0.3086, 0.1973, 0.9766], ["C", "2i", 0.3022, 0.0926, 0.8865], ["C", "2i", 0.4081, 0.6018, 0.2641], ["H", "2i", 0.0723, 0.1583, 0.2834], ["H", "2i", 0.0556, 0.8084, 0.1722], ["H", "2i", 0.039, 0.5996, 0.8472], ["H", "2i", 0.0825, 0.9311, 0.5594], ["H", "2i", 0.127, 0.4906, 0.9536], ["H", "2i", 0.2339, 0.545, 0.6307], ["H", "2i", 0.2837, 0.9102, 0.461], ["H", "2i", 0.2793, 0.2203, 0.1496], ["H", "2i", 0.2637, 0.8536, 0.8268], ["H", "2i", 0.3027, 0.6397, 0.8978], ["H", "2i", 0.3029, 0.6632, 0.2537], ["H", "2i", 0.3384, 0.3227, 0.9674], ["H", "2i", 0.33, 0.1353, 0.8068], ["H", "2i", 0.3791, 0.6366, 0.4713], ["H", "2i", 0.4564, 0.6002, 0.1859], ["H", "2i", 0.4601, 0.3376, 0.6618], ["O", "2i", 0.0771, 0.3276, 0.7456], ["O", "2i", 0.1808, 0.7183, 0.0161], ["O", "2i", 0.3082, 0.4369, 0.2748], ["N", "2i", 0.1819, 0.9119, 0.1868], ["N", "2i", 0.1955, 0.8764, 0.3769], ["S", "2i", 0.4796, 0.8976, 0.6528]], "relaxed_in": "r²SCAN+rVV10", "starting_structure": "a measured one from the Crystallography Open Database"}, "values": {"refractive_index_at_long_wavelengths": 1.84, "electronic_permittivity": 3.38, "refractive_index_at_589_nm": 1.91, "refractive_index_at_589_nm_by_polarisation": {"at 27° from a": 1.65, "at 46° from b": 1.96, "at 24° from c": 2.11}, "birefringence_at_long_wavelengths": 0.386, "birefringence_at_589_nm": 0.466, "abbe_number": 13, "onset_of_direct_absorption_at_1_per_μm_eV": 3.32, "onset_above_band_gap_eV": 0.0, "onset_of_direct_absorption_at_10_per_μm_eV": 3.53, "direct_absorption_at_589_nm_per_μm": 0, "efficiency_of_an_ideal_solar_cell_0.5_μm_thick_by_direct_absorption_percent": 2.1}, "ground_state": {"method": "r²SCAN+rVV10", "program": "dft", "energy_above_hull_meV_per_atom": 210, "magnetic_order": "none"}, "notes_on_the_results": {"notes": ["Every transition is moved up by 0.71 eV, which makes the least direct gap 3.32 eV, as in HSE06. That is also its band gap.", "The transition across r²SCAN+rVV10's least direct gap, at the zone-boundary point k = (0.5, −0.5, 0), is weak: its Kane energy 2|p|²/m is 0.42 eV, as a mean over polarisations. The first transition at that point whose mean Kane energy is 1 eV or more lies 1.45 eV higher.", "Some polarisation reaches 1 per μm at 3.32 eV, and at 3.88 eV all of them do, a spread of 0.55 eV. The first polarisation lies nearly perpendicular to the ab plane and the last at 19° from b, 89° apart.", "Up to 10 eV, the mean ε₂, smoothed by 0.1 eV, has 5 peaks, of which the lowest in energy and the most prominent are 0.82 at 3.5 eV, 3.7 at 4.1 eV, 2.5 at 4.7 eV and 3.5 at 5.6 eV.", "The remaining notes are on the crystal's structure and ground state.", "Its volume ends 7% smaller than in the measured structure from which it began. The calculation leaves out thermal and zero-point expansion."]}, "run_times": {"this_property": ["HSE06 single point with band energies (76 atoms, 12 k-points, bands at 6 k-points): 56 s on 32 vCPUs (Intel Xeon).", "r²SCAN+rVV10 single point with independent-particle optics (76 atoms, 32 k-points, 291 bands, k·p interpolation between the k-points): 2.5 min on 16 vCPUs (Intel Xeon).", "r²SCAN+rVV10 single point with independent-particle optics (76 atoms, 32 k-points, 1 k-point for the optics, 105 empty bands): 81 s on 16 vCPUs (Intel Xeon).", "Together these used 91 vCPU-minutes."]}}